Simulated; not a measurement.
{"formula": "V2Rh3Ge", "space_group": "Cmmm", "property": "plasma frequency and Fermi velocity", "method": {"name": "r²SCAN", "program": "The DFT code and BoltzTraP2 26.3.1", "known_error": "In our tests on 28 metals, its plasma frequencies missed the measured ones by 13% in the median and were mostly too high, most of all in the magnets Fe and FeSn, at 1.7 and 2.6 times the measured."}, "notes": ["BoltzTraP2 interpolated the bands from 228 irreducible k-points. The sums over the Fermi surface are at 300 K, without spin–orbit coupling. The plasma frequency is Drude's, unscreened. All electrons are taken to have one mean free path λ, which isn't calculated. Correlations that make electrons heavier are left out.", "These are the figures of the magnetic order that is given, and can change much with that order.", "The remaining notes are on the crystal's structure and ground state.", "r²SCAN can give a metal moments that are too large, or that the real one lacks, and can choose the wrong order."], "caution": "The crystal's structure or ground state is in some doubt; see the notes after the results.", "values": {"plasma_frequency_eV": 2.95, "rms_fermi_velocity_1e5_m_per_s": 3.22, "resistivity_times_mean_free_path_1e-16_ohm_m2": 19.7, "lowest_plasma_frequency_eV": 1.92, "highest_plasma_frequency_eV": 3.57, "resistivity_times_mean_free_path_along_best_axis_1e-16_ohm_m2": 15.2, "resistivity_times_mean_free_path_along_worst_axis_1e-16_ohm_m2": 38.8, "spin_polarisation_of_current_percent": -14}, "structure": {"cell": {"a": 3.922, "b": 11.9, "c": 7.035}, "sites": [["V", "2a", 0, 0, 0], ["V", "2d", 0, 0, 0.5], ["V", "4i", 0, 0.3293, 0], ["Rh", "4l", 0, 0.5, 0.2452], ["Rh", "8n", 0, 0.1678, 0.2635], ["Ge", "4j", 0, 0.3443, 0.5]], "relaxed_in": "r²SCAN", "starting_structure": "a calculated one from the Alexandria database"}, "ground_state": {"method": "r²SCAN", "program": "dft", "energy_above_hull_meV_per_atom": 62, "magnetic_order": "ferrimagnetic", "kind_of_order_is_decided_in_this_method": false}, "notes_on_the_results": {"notes": ["The plasma frequency is 3.57 eV along c, 3.10 along a and 1.92 along b, with a root mean square of 2.95.", "The resistivity times λ is 15.2 × 10⁻¹⁶ Ω m² along c, 16.5 along a and 38.8 along b, with a harmonic mean of 19.7.", "The mean plasma frequency is 1.93 eV for the majority spin and 2.23 eV for the minority spin, which add in squares. In these sums the two spins have 0.23 and 0.21 states per eV and atom, with root-mean-square velocities of 2.90 and 3.54 × 10⁵ m/s. With one relaxation time, the current's spin polarisation is 14%, in favour of the minority spin.", "The remaining notes are on the crystal's structure and ground state.", "The magnetic order is undecided, since the lowest states are too close to rank with confidence."]}, "run_times": {"this_property": ["r²SCAN single point with band energies, 3 runs (12 atoms, 640 k-points, spin-polarised): from 19 s (bands at 88 k-points) to 3.3 min (bands at 320 k-points) on 16 vCPUs, summing to 4.1 min.", "BoltzTraP2, band interpolation and Boltzmann transport, 2 runs (12 atoms): 9 s (18 bands, 88 irreducible k-points) and 10 s (19 bands, 228 irreducible k-points) on 4 vCPUs (AMD EPYC).", "Together these used 67 vCPU-minutes."]}}